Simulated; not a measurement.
{"property": "hyperfine couplings of a paramagnetic defect, as ESR and ENDOR would see them", "host": "silicon", "formula": "Si", "defect": "Zn on a site of Si next to Zn on a site of Si", "symbol": "Zn_Si–Zn_Si", "charge": -1, "spin_S": "1/2", "method": "Every coupling is calculated by DFT, and not measured, in the plane-wave PAW program VASP 6.6.1 (a patched build), with the tensors as in Szász, Hornos, Marsman and Gali (Phys. Rev. B 88, 075202). Each is under its method's name: the screened hybrid HSE06; DD-PBE0, an unscreened hybrid with a share of 1/ε∞ = 0.089 of exact exchange (with ε∞ from HSE06 in our DFT code); the meta-GGA r²SCAN; or the GGA PBEsol. With less exact exchange a trapped carrier tends to spread further. The cell has 216 sites, on r²SCAN's lattice from our DFT code, with the Γ point alone, a cutoff of 400 eV and the PAW files Si_GW and Zn_GW. The starting structure and the spin came from an earlier search over sites, shapes and spins, in r²SCAN and HSE06 in our DFT code. HSE06 relaxed it at that spin, aiming at forces under 0.05 eV/Å. Each method was then made self-consistent at that one structure and spin, from HSE06's orbitals. To show the one k-point's error, which is probably smaller in the hybrids, PBEsol was also run on a 2×2×2 Monkhorst–Pack mesh. It leaves out the frozen core's polarisation at Si and Zn. The calculation is scalar-relativistic, with no spin–orbit coupling, and so has no g shift and no orbital term. It has no vibrations either. Nuclear spins, moments and abundances are from EasySpin's table, after Stone (IAEA INDC(NDS)-0658 and 0650). For Zn the quadrupole moment is from Stone's later table (INDC(NDS)-0833).", "lab_check": "For nuclei other than transition-metal guests' own, the method passed its check against 73 measured couplings of 45 centres: HSE06's median error in a coupling's size was 7%, with 65 within 30%. DD-PBE0's was 7%, r²SCAN's 10% and PBEsol's 19%. HSE06's median error in 16 measured quadrupole couplings' sizes was 8%, and 58 of 71 centres had the point group of their source's model. Signs weren't checked, and many of the measured values were read from abstracts or from others' tables. Another 8 measured centres have no finished calculation.", "known_error": "In tests in HSE06 on a few centres, the largest coupling of the atom with the most spin changed by up to 7% in a cell twice as large (5 centres, in SiC, AlN, Si₃N₄ and HfO₂), by up to 3% with a higher cutoff and finer grids (9 centres), and by under 1% when relaxed further (10). In the first two of those tests, weaker couplings changed by up to 11% and 6%. All of those were at the Γ point. For five more centres in smaller cells of InGaZnO₄, In₂O₃ and ZnO, three of them at a mean-value point, the higher cutoff and finer grids changed none by over 4%. In narrower gaps the spin reaches further, and the errors are larger: for Se⁺ in Si, in PBEsol, 512 sites on a mesh changed the nearest Si's coupling by about 20%, and a weaker one by over a factor of two. Each PAW file was tested on a few small radicals or free ions, against all-electron X2C in PySCF in the same functional, with the coupling's operator by our own code. Each isotope below has VASP's error in a for the worst test with s-like spin, and for the worst with pure p or d spin, whose a comes from polarisation alone, where there was such a test. Those errors are percentages of the all-electron HSE06 value, and a positive one lies on the side away from zero. With p or d spin, much of r²SCAN's and PBEsol's difference from HSE06 in a is this error in the core's treatment, so b and the atoms' spins compare the functionals more fairly. The field gradients weren't tested in that way. Quadrupole couplings of B, Zn, Ga, Ge and In may be somewhat off. Searching 61 defects again, with three times the random moves, found a lower state at 7 of their 183 stable charges (4%).", "definitions": "Couplings are for H = S·A·I, with the state's whole spin S, and include the sign of the isotope's magnetic moment. The isotropic part a is the contact term. The axial part b is half of the dipolar principal value of largest size, so an axial tensor has a + 2b along its axis and a − b across it. At g = 2, 28.0 MHz splits a line by 1 mT. Vzz is the electric field gradient's principal value of largest size, and η is |Vxx − Vyy|/|Vzz|. In the methods other than HSE06, b and Vzz are from the principal values whose axes lie nearest to HSE06's. An atom's spin is the net spin, in electrons, of all the space that is nearer to it than to any other atom, so a vacancy's is shared among its neighbours. The parts by angular momentum are those within its PAW sphere, which misses much of a diffuse orbital and can take in some of a neighbour's. Places are in Å from the defect's middle. They and the axes are in the Cartesian frame of the primitive cell below. A small v is a vacancy.", "notes": ["In HSE06 19% of the net spin lies on the half of the cell's atoms that are furthest from the defect and from its main spins, so its couplings probably depend on the cell's size."], "structure_in_HSE06": {"in_words": "One Zn lies on a 4-fold site of Si, with 3 Si at 2.33 to 2.38 Å and 1 Zn at 2.87 Å. One Zn lies on a 4-fold site of Si, with 3 Si at 2.33 to 2.38 Å and 1 Zn at 2.87 Å. Those two atoms are 2.87 Å apart.", "atoms_as_element_x_y_z_spin": ["Zn -0.85 0.79 0.85 0.06", "Zn 0.85 -0.79 -0.85 0.06", "Si 2.05 0.79 -2.05 0.00", "Si -2.06 -0.78 2.06 0.00", "Si 2.02 -2.06 0.78 0.09", "Si -0.78 -2.06 -2.02 0.09", "Si -2.03 2.07 -0.78 0.09", "Si 0.78 2.07 2.03 0.09"]}, "spin_on_all_atoms_by_element": {"HSE06": {"Si": 0.88, "Zn": 0.12}, "DD-PBE0": {"Si": 0.89, "Zn": 0.11}, "r²SCAN": {"Si": 0.89, "Zn": 0.11}, "PBEsol": {"Si": 0.9, "Zn": 0.1}, "PBEsol on the mesh": {"Si": 0.89, "Zn": 0.11}}, "isotopes": {"⁶⁷Zn": {"I": "5/2", "γ/2π_MHz/T": 2.669, "Q_barn": 0.122, "natural_abundance_percent": 4.1, "tests_on_radicals": {"with s-like spin": {"all_electron_a_in_HSE06_MHz": 577, "VASP's_error_percent": {"HSE06": -2, "r²SCAN": -1, "PBEsol": 0}}, "VASP's_error_in_b_in_HSE06_percent": 3}}, "²⁹Si": {"I": "1/2", "γ/2π_MHz/T": -8.465, "natural_abundance_percent": 4.6832, "tests_on_radicals": {"with s-like spin": {"all_electron_a_in_HSE06_MHz": -416, "VASP's_error_percent": {"HSE06": 1, "r²SCAN": -5, "PBEsol": 2}}, "with pure p spin": {"all_electron_a_in_HSE06_MHz": -145, "VASP's_error_percent": {"HSE06": 3, "r²SCAN": -15, "PBEsol": 8}}, "VASP's_error_in_b_in_HSE06_percent": -1}}}, "about_the_shells": "No symmetry was imposed on the runs. The approximate point group has those of the crystal's operations that keep the nearby atoms within 0.07 Å (0.2 Å in a flexible network, if its bonds match), and the main spins and their couplings within 15%, in HSE06 or on a mesh if one was run. Spins and tensors are averaged over it, since the supercell and its k-point often have less symmetry than the defect. Where they split like nuclei by more than that, the group found is too low. A shell is the nuclei of one element that lie about as far from the defect's middle and whose principal values match within about 5% of the largest, by symmetry or by chance. Its values are their mean, and its place, neighbours and axis are those of one of them. Only the defect's own atoms, those with the most spin and the most strongly coupled are given, and none that lies nearly as close to the defect's image in the next cell. The values are for one frozen structure, whose spin can be gathered on fewer atoms than ESR finds. A real centre that hops or tunnels between like distortions shows their average, and one on another of the host's sites may differ.", "approximate_point_group": "C2h", "shells": [{"nucleus": "⁶⁷Zn", "count": 2, "role": "the defect's own", "place_Å": "-0.85 0.79 0.85", "from_the_nearest_atom_with_the_most_spin_Å": 2.38, "neighbours": "3 Si at 2.33 to 2.38 Å and 1 Zn at 2.87 Å", "spin_on_each_atom": {"HSE06": 0.058, "DD-PBE0": 0.055, "r²SCAN": 0.054, "PBEsol": 0.051, "PBEsol on the mesh": 0.054}, "spin_in_its_sphere_in_HSE06": {"s": -0.002, "p": 0.033, "d": 0.006}, "isotropic_a_MHz": {"HSE06": -15.4, "DD-PBE0": -10.8, "r²SCAN": -10.9, "PBEsol": -4.86, "PBEsol on the mesh": -5.58}, "axial_b_MHz": {"HSE06": 6.07, "DD-PBE0": 5.48, "r²SCAN": 5.46, "PBEsol": 4.82, "PBEsol on the mesh": 3.13}, "principal_values_in_HSE06_MHz": [-23.2, -19.7, -3.24], "axis_of_b_in_HSE06": "0.71 0.00 0.71", "quadrupole_coupling_eQVzz/h_MHz": {"HSE06": 48.5, "DD-PBE0": 47.5, "r²SCAN": 48.4, "PBEsol": 45.8, "PBEsol on the mesh": 45.3}, "η_in_HSE06": 0.41}, {"nucleus": "²⁹Si", "count": 4, "role": "the one with the most spin in HSE06", "place_Å": "2.02 -2.06 0.78", "neighbours": "3 Si at 2.33 to 2.36 Å and 1 Zn at 2.38 Å", "spin_on_each_atom": {"HSE06": 0.094, "DD-PBE0": 0.083, "r²SCAN": 0.082, "PBEsol": 0.07, "PBEsol on the mesh": 0.062}, "spin_in_its_sphere_in_HSE06": {"s": 0.005, "p": 0.041, "d": 0.001}, "isotropic_a_MHz": {"HSE06": -36.8, "DD-PBE0": -30.6, "r²SCAN": -35.4, "PBEsol": -27.9, "PBEsol on the mesh": -23.9}, "axial_b_MHz": {"HSE06": -13.4, "DD-PBE0": -11.6, "r²SCAN": -11.5, "PBEsol": -9.78, "PBEsol on the mesh": -8.24}, "principal_values_in_HSE06_MHz": [-63.7, -23.6, -23.1], "axis_of_b_in_HSE06": "0.63 -0.48 0.61"}, {"nucleus": "²⁹Si", "count": 2, "caution": "Some of these results are doubtful; see the notes after them.", "place_Å": "2.05 0.79 -2.05", "from_the_nearest_atom_with_the_most_spin_Å": 4.02, "neighbours": "1 Zn at 2.33 Å and 3 Si at 2.33 to 2.36 Å", "spin_on_each_atom": {"HSE06": 0.001, "DD-PBE0": 0.002, "r²SCAN": 0.002, "PBEsol": 0.004, "PBEsol on the mesh": 0.027}, "spin_in_its_sphere_in_HSE06": {"s": -0.001, "d": 0.001}, "isotropic_a_MHz": {"HSE06": 9.11, "DD-PBE0": 6.9, "r²SCAN": 6.29, "PBEsol": 4.77, "PBEsol on the mesh": -5.78}, "axial_b_MHz": {"HSE06": -0.79, "DD-PBE0": -0.79, "r²SCAN": -0.81, "PBEsol": -0.79, "PBEsol on the mesh": 1.22}, "principal_values_in_HSE06_MHz": [10.5, 9.3, 7.53], "axis_of_b_in_HSE06": "0.71 0.00 0.71", "notes_on_the_results": {"caution": ["Between the one k-point and the mesh, PBEsol differs by over a third in this shell's largest hyperfine coupling, so every method is rough there."]}}, {"nucleus": "²⁹Si", "count": 4, "place_Å": "-3.42 -2.04 -4.77", "from_the_nearest_atom_with_the_most_spin_Å": 3.81, "neighbours": "4 Si at 2.35 to 2.36 Å", "spin_on_each_atom": {"HSE06": 0.016, "DD-PBE0": 0.016, "r²SCAN": 0.016, "PBEsol": 0.015, "PBEsol on the mesh": 0.013}, "spin_in_its_sphere_in_HSE06": {"s": 0.001, "p": 0.008, "d": 0.001}, "isotropic_a_MHz": {"HSE06": -5.02, "DD-PBE0": -4.62, "r²SCAN": -7.02, "PBEsol": -4.9, "PBEsol on the mesh": -4.76}, "axial_b_MHz": {"HSE06": -2.59, "DD-PBE0": -2.47, "r²SCAN": -2.5, "PBEsol": -2.3, "PBEsol on the mesh": -1.79}, "principal_values_in_HSE06_MHz": [-10.2, -2.53, -2.32], "axis_of_b_in_HSE06": "0.64 0.42 0.64"}, {"nucleus": "²⁹Si", "count": 4, "place_Å": "4.76 -4.76 0.69", "from_the_nearest_atom_with_the_most_spin_Å": 3.84, "neighbours": "4 Si at 2.36 Å", "spin_on_each_atom": {"HSE06": 0.011, "DD-PBE0": 0.011, "r²SCAN": 0.011, "PBEsol": 0.01, "PBEsol on the mesh": 0.009}, "spin_in_its_sphere_in_HSE06": {"p": 0.005}, "isotropic_a_MHz": {"HSE06": -3.66, "DD-PBE0": -3.39, "r²SCAN": -5.04, "PBEsol": -3.56, "PBEsol on the mesh": -3.44}, "axial_b_MHz": {"HSE06": -1.8, "DD-PBE0": -1.7, "r²SCAN": -1.74, "PBEsol": -1.58, "PBEsol on the mesh": -1.24}, "principal_values_in_HSE06_MHz": [-7.26, -1.93, -1.8], "axis_of_b_in_HSE06": "0.66 -0.57 0.49"}, {"nucleus": "²⁹Si", "count": 4, "place_Å": "-3.43 -4.79 -2.04", "from_the_nearest_atom_with_the_most_spin_Å": 3.8, "neighbours": "4 Si at 2.34 to 2.36 Å", "spin_on_each_atom": {"HSE06": 0.011, "DD-PBE0": 0.011, "r²SCAN": 0.011, "PBEsol": 0.011, "PBEsol on the mesh": 0.01}, "spin_in_its_sphere_in_HSE06": {"p": 0.005}, "isotropic_a_MHz": {"HSE06": -3.52, "DD-PBE0": -3.28, "r²SCAN": -4.97, "PBEsol": -3.46, "PBEsol on the mesh": -3.37}, "axial_b_MHz": {"HSE06": -1.84, "DD-PBE0": -1.79, "r²SCAN": -1.83, "PBEsol": -1.68, "PBEsol on the mesh": -1.47}, "principal_values_in_HSE06_MHz": [-7.2, -1.7, -1.66], "axis_of_b_in_HSE06": "0.62 0.54 0.58"}, {"nucleus": "²⁹Si", "count": 4, "place_Å": "0.67 -3.43 2.09", "from_the_nearest_atom_with_the_most_spin_Å": 2.33, "neighbours": "4 Si at 2.33 to 2.36 Å", "spin_on_each_atom": {"HSE06": 0.004, "DD-PBE0": 0.005, "r²SCAN": 0.004, "PBEsol": 0.006, "PBEsol on the mesh": 0.007}, "spin_in_its_sphere_in_HSE06": {"p": 0.001, "d": 0.001}, "isotropic_a_MHz": {"HSE06": 3.31, "DD-PBE0": 2.51, "r²SCAN": 2.06, "PBEsol": 1.68, "PBEsol on the mesh": 1.02}, "axial_b_MHz": {"HSE06": -0.77, "DD-PBE0": -0.8, "r²SCAN": -0.8, "PBEsol": -0.82, "PBEsol on the mesh": -0.7}, "principal_values_in_HSE06_MHz": [4.38, 3.77, 1.76], "axis_of_b_in_HSE06": "0.48 -0.52 0.71"}, {"nucleus": "²⁹Si", "count": 4, "place_Å": "-3.42 0.69 -2.06", "from_the_nearest_atom_with_the_most_spin_Å": 2.34, "neighbours": "4 Si at 2.34 to 2.36 Å", "spin_on_each_atom": {"HSE06": 0.015, "DD-PBE0": 0.015, "r²SCAN": 0.014, "PBEsol": 0.015, "PBEsol on the mesh": 0.012}, "spin_in_its_sphere_in_HSE06": {"p": 0.006, "d": 0.001}, "isotropic_a_MHz": {"HSE06": 1.57, "DD-PBE0": 0.76, "r²SCAN": -1.28, "PBEsol": -0.51, "PBEsol on the mesh": -0.44}, "axial_b_MHz": {"HSE06": -2.42, "DD-PBE0": -2.3, "r²SCAN": -2.28, "PBEsol": -2.14, "PBEsol on the mesh": -1.5}, "principal_values_in_HSE06_MHz": [4.17, 3.81, -3.28], "axis_of_b_in_HSE06": "0.61 0.23 0.75"}], "agreement_between_methods": {"about": "Each is against HSE06. The overlap is 1 − Σ|s − s′|/Σ(|s| + |s′|) over all atoms, and is 1 where their spins are the same. The counts and the mean are over the shells above that have a principal value of 5 MHz or more in HSE06, and the mean is of the changes' sizes, in the principal value whose axis lies nearest to that of HSE06's largest.", "DD-PBE0": {"overlap_of_the_atoms'_spins": 0.94, "shells_with_the_same_sign_of_a": "6 of 6", "same_strongest_shell": true, "mean_change_in_the_largest_principal_value_percent": 13}, "r²SCAN": {"overlap_of_the_atoms'_spins": 0.93, "shells_with_the_same_sign_of_a": "6 of 6", "same_strongest_shell": true, "mean_change_in_the_largest_principal_value_percent": 19}, "PBEsol": {"overlap_of_the_atoms'_spins": 0.88, "shells_with_the_same_sign_of_a": "6 of 6", "same_strongest_shell": true, "mean_change_in_the_largest_principal_value_percent": 24}}, "host_crystal": {"space_group": "Fd-3m", "primitive_cell_Å": ["0.0000 2.7221 -2.7221", "-2.7221 -2.7221 0.0000", "0.0000 2.7221 2.7221"], "supercell_matrix": [[-3, -6, -3], [-3, 0, 3], [-3, 0, -3]], "nearest_image_Å": 16.3}, "run_times": ["a rough start in PBEsol or PBEsol+U, an HSE06 relaxation, and the couplings in HSE06 and then in the three other methods, and in PBEsol on a mesh, in VASP (216 atoms): 3,751 s on 32 vCPUs (Intel Xeon)."]}